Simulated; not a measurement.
{"formula": "KEu(SeO3)2", "space_group": "C2/c", "property": "magnetic ground state among collinear orders", "method": {"name": "r²SCAN", "program": "dft", "known_error": "On compounds whose moments are Eu's in our tests, it told rightly whether a magnet has a net moment or is an antiferromagnet in 40 of 65, gave a net moment to 25 of the 51 antiferromagnets, and gave moments to all 6 that have no magnetic order. Its competing phases and elements may have used any of our builds. Put on one zero, their energies agreed within 0.13 meV per atom in nine of ten, but about one magnetic run in fifty ended in another state."}, "notes": ["The moments are spins alone, and a site's is that within a sphere whose radius is about 0.4 of its atom's shortest bond.", "A label such as O1 counts that element's sites, in the structure's order.", "r²SCAN puts Eu's filled 4f levels too high, which narrows the gap of a compound of divalent Eu or closes it, and its volume can be 5% too small. It also binds trivalent Eu too weakly, by about 0.6 eV for each Eu atom beyond its usual error, in our test against measurement.", "Beside the open 4f shell of trivalent Ce, Eu or Yb, the gap in r²SCAN usually opens at the 4f levels, and was 4 to 8 times too narrow in our tests on five oxides."], "caution": "Some of these results are doubtful; see the notes after them.", "values": {"magnetic_order": "ferromagnetic", "kind_of_order_is_decided_in_this_method": false, "net_moment_μB_per_formula_unit": 6.0, "magnetisation_T": 0.43, "site_moments_μB": {"Eu": 6.02, "O1": -0.03}, "list_of_orders": [{"order": "parallel spins", "energy_meV_per_magnetic_atom": 0}, {"order": "spins opposed in none of the Eu–Eu pairs at 4.02 Å and half at 6.30 Å", "energy_meV_per_magnetic_atom": 0.7}, {"order": "spins opposed in half of the Eu–Eu pairs at 4.02 Å and half at 6.30 Å", "energy_meV_per_magnetic_atom": 0.9}, {"order": "spins opposed in half of the Eu–Eu pairs at 4.02 Å and none at 6.30 Å", "energy_meV_per_magnetic_atom": 1.1}, {"order": "spins opposed in all of the Eu–Eu pairs at 4.02 Å and all at 6.30 Å", "energy_meV_per_magnetic_atom": 1.5}]}, "structure": {"cell": {"a": 8.235, "b": 10.809, "c": 7.485, "beta": 102.61}, "sites": [["K", "4e", 0, 0.1617, 0.25], ["Eu", "4e", 0, 0.5683, 0.25], ["Se", "8f", 0.2056, 0.1236, 0.8258], ["O", "8f", 0.0852, 0.3852, 0.0679], ["O", "8f", 0.1874, 0.2664, 0.7316], ["O", "8f", 0.2175, 0.0267, 0.652]], "relaxed_in": "r²SCAN", "starting_structure": "a guess, made by putting other elements into another crystal's structure, and relaxing or resizing it with learned potentials"}, "ground_state": {"method": "r²SCAN", "program": "dft", "energy_above_hull_meV_per_atom": 0}, "notes_on_the_results": {"notes": ["By their coarse meshes of k-points, the list's energies can be several meV off.", "Its Eu has a moment of about 6 μB, which marks it as trivalent, or nearly so. The real trivalent ion has no moment in its ground state, since its orbital moment, which is left out here, cancels its spin. r²SCAN also puts its one empty majority-spin 4f level at or just above the Fermi level, which closes any real gap or makes it far too narrow.", "The magnetic order is undecided, since the lowest states are too close to rank with confidence. One of them has opposed spins and no net moment, and the values are for another.", "This is the lowest state found from ten collinear starts. The list's distances and energies, per Eu, are from rougher runs with fewer k-points, on the structure relaxed from parallel spins. With the full k-points, and relaxed only where that promised a gain, the best other state lies 0.7 meV per Eu higher. The list leaves out further states, from +1.3 up."]}}